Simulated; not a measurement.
{"formula": "Ta2S3", "space_group": "P6_322", "property": "vacancy", "of": {"defect": "S vacancy", "charge": 0}, "method": {"name": "r²SCAN supercell, relaxed in a fixed cell", "program": "dft", "known_error": "In 25 pure metals the vacancy's energy was 0.3 eV from the measured one on average and up to 1.1 eV off, and five vacancies other than O's in compounds with a gap were 0.2 to 1.1 eV too low; no alloy or metallic compound was checked, and of magnetic compounds only two oxides, whose O vacancies were 0.3 and 0.9 eV too high."}, "notes": ["It is in an antiferromagnetic supercell of 60 atoms that repeats every 10.0 Å.", "In the compound the chemical potential of S is at most its element's, and wherever it is lower, the vacancy costs less by as much.", "Only the neutral defect was calculated, though in a crystal with a gap a charged one may cost less.", "The values leave out spin–orbit coupling.", "The remaining notes are on the crystal's structure and ground state.", "The magnetic orders were compared without spin–orbit coupling, which is strong on Ta, and can change which is lowest.", "r²SCAN can choose the wrong magnetic order, or give one to a crystal that really has none."], "caution": "The crystal's structure or ground state is in some doubt; see the notes after the results.", "structure": {"cell": {"a": 5.763, "c": 12.631}, "sites": [["Ta", "2a", 0, 0, 0], ["Ta", "2c", "1/3", "2/3", 0.25], ["Ta", "4f", "1/3", "2/3", 0.5024], ["S", "12i", -0.0014, 0.3316, 0.8754]], "relaxed_in": "r²SCAN", "starting_structure": "a guess, made by putting other elements into another crystal's structure, and relaxing or resizing it with learned potentials"}, "values": {"formation_energy_with_its_atom_put_in_its_element_eV": 4.2, "the_same_with_no_atom_moved_eV": 4.33, "element_as": "orthorhombic S₈ (space group Fddd)", "change_of_net_moment_muB": 0.0}, "ground_state": {"method": "r²SCAN", "program": "dft", "energy_above_hull_meV_per_atom": 0, "magnetic_order": "antiferromagnetic"}, "notes_on_the_results": {"notes": ["Relaxing moves the nearest atoms: 4 Ta by 0.04 Å inwards on average.", "The crystal's gap in r²SCAN is 0.23 eV, and the vacancy leaves no level deep in it, and no free electrons or holes. Its filled levels lie in the valence band or near it, so any electrons that it frees lie that low, which doesn't rule out a deep donor.", "A learned potential (PET-OMat) gave DFT its first guess, and found no other low minimum by pushing the atoms around this vacancy.", "The remaining notes are on the crystal's structure and ground state.", "Calculated moments can open a gap as narrow as this crystal's in one that is really a metal, as r²SCAN's do in TaSe₂, though a real gap may also be wider."]}, "run_times": {"this_property": ["The learned potential PET-OMat, relaxations of a supercell with a vacancy (59 atoms, 1 defect position): 39 s on 16 vCPUs (AMD EPYC).", "r²SCAN relaxation in a fixed cell, 2 runs (18 k-points, spin-polarised): 75 s (60 atoms, 4 steps) and 96 s (59 atoms, 5 steps) on 16 vCPUs (AMD EPYC).", "r²SCAN single point, 3 runs (spin-polarised): from 19 s (20 atoms, 144 k-points) to 2.4 min (59 atoms, 48 k-points) on 16 vCPUs (AMD EPYC), summing to 3.7 min.", "r²SCAN single point (20 atoms, 54 k-points, spin-polarised): 26 s on 4 vCPUs (AMD EPYC).", "Together these used 2.0 vCPU-hours.", "Its runs, timed or not, include those on the perfect crystal, but not any shared ones behind its element's energy."]}}